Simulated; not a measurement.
{"material": "amorphous SiO₂/largely crystalline HfO₂ with an oxide layer of 75% Sc and 25% C", "family": "dipole layers between amorphous silica and largely crystalline hafnia", "design": {"dopant": "Sc", "codopant": "C", "share": 25}, "added_cations_1e14_per_cm2": {"C": 1.81, "Sc": 5.44}, "method": "Learned potentials made this structure. NEP89 quenched the two films, and PET-MAD relaxed them, and then, with every mass set to 25 u, melted the middle of the stack at 5000 K, held it at 3200 K for 4.5 ps, cooled it to 1400 K in 9 ps and then to 100 K, and relaxed it. r²SCAN at 500 eV (PAW, Γ point, dipole correction) then relaxed it for up to 12 steps, towards 0.12 eV/Å. Atoms tagged 0 stayed where the potentials put them, and those tagged 2 moved as one body. The undoped stacks' and crystalline oxides' values were calculated beforehand in the DFT code, with the same PAW files. A threshold shift is the vacuum step of a blank, which is the same stack with a layer of HfO₂, less this stack's. In trials with C alone, no chain of bonds joined the silica to the hafnia in 12 of 16 cells. The shift of such a cell is that of two separate faces with the oxide between them, and not of a bonded gate stack. About half of the carbon was free CO₂.", "check_against_measurements": "This method missed its check: for six elements, differences between mean shifts were 0.32 V off, where 0.25 was allowed and predicting no change gives 0.44. That supports a large change's direction, and not its size. The other quantities are unchecked. No measured shift was compared for C. Measured with Sc alone, in other stacks: −0.05 V for a whole film of its oxide, with fixed charge taken out (Adachi et al., ECS Transactions 11(4), 157, 2007).", "limits": "There is no silicon channel, gate metal or fixed charge, and the layer was put at the interface by hand. The potentials have no explicit long-range electrostatics. PET-MAD's energies favour large dipoles more than r²SCAN's do, so it probably exaggerates differences between layers. The slab's free faces can set its gap. The melt's height is fixed by an assumed volume for each oxide, which the added thickness mostly repeats.", "note": "This is one small glass. Its step scatters from glass to glass by 0.6 to 1.2 V, depending on the layer, so only the mean of many is a prediction. A state's shares are as the DFT code divides it among the atoms, and another division would give other shares.", "zero_of_the_shifts": "The blank only adds HfO₂ to HfO₂, which should shift nothing, yet its vacuum step lies 0.26 ± 0.05 V from that of the stack with no layer, for an unknown cause. So the zero of these shifts is unsure by about that much, and those from the blank were mostly more negative than the measured ones. This layer's mean shift is negative from the blank and positive from the stack with no layer, so the calculation doesn't show which way it moves a threshold.", "threshold_shift_of_all_cells_V": {"mean": -0.112, "standard_error": 0.085, "cells": 128, "mean_from_the_stack_with_no_layer": 0.152}, "r2SCAN": {"vacuum_step_hafnia_less_silica_eV": -2.155, "slab_gap_eV": 3.954, "highest_filled_state_shares": {"O": 0.96, "Si": 0.03, "Hf": 0.0, "C": 0.0, "Sc": 0.01}, "lowest_empty_state_shares": {"O": 0.4, "Si": 0.0, "Hf": 0.6, "C": 0.0, "Sc": 0.0}, "threshold_shift_V": 0.816, "largest_force_left_eV_per_angstrom": 0.091, "dopants": {"C": {"effective_coordination_number": 2.45, "oxygen_bond_angstrom": 1.221, "share_of_its_oxygens_on_Si": 0.0, "share_of_its_oxygens_on_Hf": 0.0}, "Sc": {"effective_coordination_number": 4.91, "oxygen_bond_angstrom": 2.067, "share_of_its_oxygens_on_Si": 0.6, "share_of_its_oxygens_on_Hf": 0.4}}, "Si_O_Si_bridges": 40, "oxygens_on_one_Si": 16, "O_O_bonds": 0}, "structure_from_the_learned_potentials": {"cell_angstrom": [10.5, 10.5, 30.0], "elements": "O Si O O O O Si O O O Si O O O Si O O Si O Si O Si O O O Si O Si Si O Si Si O O O O Si O O O O O Si O O O O O Si Si Si Si O O O O O O O O Si O O Si Si Si O O Si O Si O Hf O O O Hf Hf Hf O O O Hf Hf O O O Hf Hf O O Hf O O O O Hf O O Hf Hf Hf O O O O O O Hf O Hf O O O O O Hf O Hf Hf O Hf O Hf O O O O O O Hf O Hf O O O O O Hf Hf O O O O O C O Sc Sc C Sc Sc O O O Sc O O O O O O O O Sc", "tags": "101011110110010110111010100010111101110000100001001010100100000101101100222222211122122112121111122112221122211121212121212121212211221212111211111111111111111111111", "positions_angstrom": [[5.866, 4.574, 15.272], [9.276, 6.598, 9.17], [1.968, 0.684, 15.163], [2.996, 5.014, 5.452], [0.832, 10.061, 17.311], [0.316, 5.22, 16.452], [9.356, 1.856, 11.459], [9.878, 0.939, 15.535], [1.563, 6.036, 7.183], [8.808, 6.084, 10.637], [0.829, 0.75, 16.289], [9.256, 2.443, 7.737], [2.486, 1.594, 9.177], [5.635, 8.84, 17.078], [8.118, 1.306, 7.626], [6.314, 9.517, 10.114], [4.508, 3.753, 12.254], [5.619, 5.34, 8.724], [4.172, 9.127, 11.771], [4.724, 9.914, 10.507], [8.015, 0.928, 11.391], [3.418, 9.474, 7.707], [0.09, 8.964, 11.65], [8.483, 7.932, 8.651], [8.707, 8.834, 18.413], [4.455, 5.193, 6.155], [5.246, 6.572, 5.793], [1.819, 4.564, 6.52], [6.585, 4.348, 16.672], [4.248, 5.209, 7.813], [3.422, 1.406, 14.92], [1.314, 2.414, 9.966], [9.191, 5.408, 13.184], [0.042, 1.483, 10.398], [0.328, 7.123, 9.116], [4.803, 6.172, 12.85], [5.728, 9.777, 15.679], [2.058, 2.998, 11.298], [0.644, 3.569, 9.024], [4.739, 2.2, 7.87], [10.146, 8.079, 6.742], [4.772, 8.794, 7.131], [8.553, 4.948, 11.809], [6.522, 4.073, 8.204], [7.016, 1.912, 6.592], [3.622, 9.763, 9.309], [6.17, 6.789, 8.251], [5.251, 0.986, 10.805], [5.922, 2.996, 7.113], [5.887, 7.631, 6.878], [6.8, 0.582, 10.374], [8.675, 8.676, 7.226], [3.905, 7.608, 19.014], [8.685, 10.321, 7.274], [3.387, 1.677, 13.298], [0.257, 4.085, 6.417], [2.465, 3.141, 7.041], [9.053, 3.451, 11.317], [2.119, 8.528, 7.56], [7.323, 1.287, 9.041], [10.026, 3.853, 7.87], [3.101, 0.407, 6.974], [5.366, 3.873, 5.853], [5.393, 5.047, 11.814], [0.922, 7.451, 7.622], [9.568, 2.055, 14.316], [6.945, 4.776, 12.015], [9.201, 5.213, 8.271], [3.032, 3.104, 12.581], [5.18, 5.389, 10.256], [3.167, 1.871, 7.722], [7.318, 8.254, 6.388], [9.637, 2.437, 23.018], [8.282, 9.44, 24.478], [3.032, 5.936, 24.488], [8.282, 5.936, 24.48], [9.65, 5.935, 23.011], [6.981, 4.184, 24.117], [9.65, 9.438, 23.009], [6.906, 5.673, 20.502], [4.207, 2.329, 20.904], [6.186, 2.865, 17.37], [1.735, 7.686, 24.118], [6.987, 7.687, 24.11], [6.448, 0.367, 19.409], [8.224, 0.7, 22.528], [5.832, 2.439, 24.546], [0.161, 2.321, 18.923], [8.42, 7.574, 20.236], [2.974, 4.179, 22.537], [2.978, 5.302, 16.324], [1.728, 0.688, 24.125], [9.478, 5.945, 20.978], [4.323, 9.611, 20.927], [8.684, 6.374, 18.532], [6.497, 7.928, 19.463], [5.027, 9.399, 19.073], [0.58, 2.437, 24.548], [5.503, 4.184, 22.733], [5.373, 2.212, 19.135], [3.081, 4.131, 20.447], [4.398, 5.937, 23.016], [0.254, 4.184, 22.735], [5.842, 5.942, 24.538], [3.454, 2.826, 15.671], [9.431, 2.457, 20.893], [2.986, 7.689, 22.534], [5.502, 0.691, 22.733], [4.386, 2.438, 23.025], [1.94, 2.655, 19.854], [2.656, 0.665, 20.439], [4.022, 5.972, 20.954], [5.843, 9.435, 24.54], [8.168, 4.082, 16.536], [5.513, 7.688, 22.722], [1.006, 2.224, 17.074], [6.981, 0.69, 24.117], [9.882, 4.154, 19.024], [4.397, 9.438, 23.017], [7.562, 7.664, 17.268], [3.024, 2.44, 24.506], [2.417, 7.41, 20.362], [8.225, 4.178, 22.529], [8.36, 4.279, 20.442], [0.591, 5.94, 24.542], [8.925, 1.331, 18.441], [3.031, 9.44, 24.49], [0.607, 0.686, 19.94], [0.254, 0.691, 22.734], [2.973, 0.7, 22.539], [5.369, 6.117, 19.349], [8.449, 6.963, 15.768], [1.729, 4.184, 24.124], [8.274, 2.439, 24.497], [3.929, 0.679, 18.793], [0.264, 7.687, 22.725], [6.274, 5.752, 17.548], [8.237, 7.689, 22.524], [8.199, 0.85, 20.294], [0.175, 5.88, 18.308], [9.126, 9.479, 20.822], [0.59, 9.434, 24.541], [4.58, 4.182, 19.105], [1.953, 9.3, 20.214], [8.019, 2.297, 14.566], [0.962, 8.532, 12.259], [1.986, 7.235, 16.883], [4.232, 8.053, 13.361], [4.149, 4.985, 14.561], [2.72, 6.594, 16.139], [7.897, 1.714, 16.458], [9.205, 5.182, 15.138], [10.015, 1.48, 12.891], [0.453, 7.542, 19.457], [4.531, 0.373, 15.476], [0.116, 9.468, 19.01], [2.444, 4.158, 13.692], [10.429, 3.371, 14.672], [7.107, 0.022, 16.015], [3.36, 7.023, 15.068], [5.657, 8.776, 14.435], [1.838, 8.093, 12.894], [1.829, 5.484, 19.592], [7.012, 2.708, 20.189], [1.6, 3.784, 15.669]]}, "structure_after_r2SCAN": {"cell_angstrom": [10.5, 10.5, 30.0], "elements": "O Si O O O O Si O O O Si O O O Si O O Si O Si O Si O O O Si O Si Si O Si Si O O O O Si O O O O O Si O O O O O Si Si Si Si O O O O O O O O Si O O Si Si Si O O Si O Si O Hf O O O Hf Hf Hf O O O Hf Hf O O O Hf Hf O O Hf O O O O Hf O O Hf Hf Hf O O O O O O Hf O Hf O O O O O Hf O Hf Hf O Hf O Hf O O O O O O Hf O Hf O O O O O Hf Hf O O O O O C O Sc Sc C Sc Sc O O O Sc O O O O O O O O Sc", "tags": "101011110110010110111010100010111101110000100001001010100100000101101100222222211122122112121111122112221122211121212121212121212211221212111211111111111111111111111", "positions_angstrom": [[5.897, 4.701, 15.239], [9.276, 6.598, 9.17], [1.919, 0.825, 15.118], [2.996, 5.014, 5.452], [0.803, 10.13, 17.237], [0.296, 5.282, 16.397], [9.338, 1.872, 11.438], [9.828, 1.011, 15.51], [1.563, 6.036, 7.183], [8.782, 6.096, 10.626], [0.786, 0.845, 16.251], [9.256, 2.443, 7.737], [2.486, 1.594, 9.177], [5.614, 8.94, 17.044], [8.118, 1.306, 7.626], [6.301, 9.52, 10.138], [4.485, 3.815, 12.27], [5.619, 5.34, 8.724], [4.15, 9.173, 11.797], [4.712, 9.932, 10.514], [8.001, 0.937, 11.388], [3.418, 9.474, 7.707], [0.161, 8.965, 11.709], [8.483, 7.932, 8.651], [8.728, 8.89, 18.333], [4.455, 5.193, 6.155], [5.246, 6.572, 5.793], [1.819, 4.564, 6.52], [6.577, 4.436, 16.65], [4.248, 5.209, 7.813], [3.401, 1.482, 14.865], [1.309, 2.414, 9.957], [9.218, 5.431, 13.149], [0.035, 1.487, 10.394], [0.328, 7.123, 9.116], [4.801, 6.22, 12.853], [5.708, 9.859, 15.64], [2.04, 3.049, 11.269], [0.644, 3.569, 9.024], [4.739, 2.2, 7.87], [10.146, 8.079, 6.742], [4.772, 8.794, 7.131], [8.54, 4.963, 11.795], [6.522, 4.073, 8.204], [7.016, 1.912, 6.592], [3.622, 9.763, 9.309], [6.17, 6.789, 8.251], [5.239, 1.006, 10.789], [5.922, 2.996, 7.113], [5.887, 7.631, 6.878], [6.786, 0.586, 10.372], [8.675, 8.676, 7.226], [3.939, 7.696, 18.962], [8.685, 10.321, 7.274], [3.357, 1.736, 13.249], [0.257, 4.085, 6.417], [2.465, 3.141, 7.041], [9.023, 3.464, 11.294], [2.119, 8.528, 7.56], [7.323, 1.287, 9.041], [10.026, 3.853, 7.87], [3.101, 0.407, 6.974], [5.366, 3.873, 5.853], [5.394, 5.091, 11.822], [0.922, 7.451, 7.622], [9.526, 2.113, 14.282], [6.938, 4.801, 12.048], [9.201, 5.213, 8.271], [3.0, 3.169, 12.552], [5.185, 5.404, 10.259], [3.167, 1.871, 7.722], [7.318, 8.254, 6.388], [9.572, 2.579, 22.968], [8.217, 9.582, 24.429], [2.966, 6.078, 24.439], [8.216, 6.078, 24.43], [9.584, 6.077, 22.962], [6.915, 4.326, 24.068], [9.584, 9.58, 22.96], [6.906, 5.807, 20.482], [4.18, 2.46, 20.861], [6.132, 2.965, 17.325], [1.67, 7.828, 24.069], [6.922, 7.829, 24.06], [6.427, 0.48, 19.392], [8.158, 0.842, 22.478], [5.767, 2.581, 24.497], [0.153, 2.432, 18.92], [8.429, 7.701, 20.174], [2.908, 4.321, 22.488], [2.961, 5.334, 16.305], [1.662, 0.83, 24.076], [9.465, 6.069, 20.949], [4.289, 9.747, 20.886], [8.671, 6.438, 18.518], [6.503, 8.054, 19.41], [5.0, 9.509, 19.014], [0.514, 2.579, 24.498], [5.437, 4.326, 22.684], [5.362, 2.34, 19.097], [3.059, 4.27, 20.38], [4.332, 6.079, 22.966], [0.188, 4.326, 22.685], [5.776, 6.084, 24.488], [3.48, 2.911, 15.604], [9.422, 2.6, 20.84], [2.921, 7.831, 22.484], [5.436, 0.833, 22.684], [4.32, 2.58, 22.975], [1.995, 2.774, 19.693], [2.675, 0.791, 20.354], [3.988, 6.107, 20.909], [5.778, 9.577, 24.49], [8.156, 4.127, 16.558], [5.447, 7.83, 22.672], [0.953, 2.304, 17.049], [6.915, 0.832, 24.067], [9.958, 4.292, 18.996], [4.332, 9.58, 22.968], [7.55, 7.727, 17.222], [2.958, 2.582, 24.457], [2.407, 7.56, 20.274], [8.159, 4.32, 22.48], [8.373, 4.438, 20.365], [0.525, 6.082, 24.492], [8.946, 1.386, 18.421], [2.966, 9.582, 24.44], [0.639, 0.8, 19.965], [0.188, 0.833, 22.685], [2.907, 0.842, 22.489], [5.377, 6.233, 19.331], [8.457, 6.997, 15.755], [1.664, 4.326, 24.075], [8.209, 2.581, 24.448], [3.958, 0.814, 18.718], [0.199, 7.829, 22.675], [6.279, 5.833, 17.536], [8.172, 7.831, 22.475], [8.154, 0.986, 20.261], [0.19, 6.026, 18.227], [9.097, 9.629, 20.763], [0.524, 9.576, 24.491], [4.577, 4.31, 19.083], [2.086, 9.432, 19.816], [7.985, 2.393, 14.54], [1.008, 8.513, 12.341], [1.968, 7.248, 16.923], [4.252, 8.094, 13.381], [4.138, 4.998, 14.544], [2.717, 6.628, 16.157], [7.89, 1.815, 16.448], [9.18, 5.218, 15.1], [9.988, 1.514, 12.878], [0.397, 7.673, 19.48], [4.47, 0.4, 15.403], [0.104, 9.606, 18.958], [2.4, 4.217, 13.66], [10.403, 3.412, 14.65], [7.056, 0.149, 15.989], [3.364, 7.097, 15.122], [5.701, 8.822, 14.423], [1.859, 8.049, 12.996], [1.84, 5.639, 19.508], [7.019, 2.853, 20.111], [1.568, 3.834, 15.629]]}, "run_times": ["melt and quench of 2 cells with the learned potential PET-MAD, 64 runs (165 atoms): 2,082 to 5,912 s each on 4 vCPUs (AMD EPYC, Intel Xeon).", "r²SCAN relaxation, 128 runs (165 atoms): 123 to 1,053 s each on 16 vCPUs (AMD EPYC, Intel Xeon).", "HSE06 single point, 4 runs (165 atoms): 531 to 640 s each on 16 vCPUs (AMD EPYC, Intel Xeon)."]}